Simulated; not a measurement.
{"formula": "W2Rh2Pt", "space_group": "C2/c", "property": "Bader charges", "method": {"name": "r²SCAN, with Bader's analysis of the density", "program": "our DFT code", "known_error": "In our tests on over 100 crystals, our DFT code's and VASP's mean charges of an element differed by 0.01 e in the median, and by about 0.3 e at most, in perchlorates, where our DFT code's match a calculation with all the electrons."}, "notes": ["A Bader charge is not an oxidation state: in a salt it's usually smaller, and in an alloy it also counts how the atoms share the space.", "Our own script averages the atoms' charges, and gives any maximum of the density on a bond between two like atoms of a non-metal or metalloid to those atoms.", "Electrons between the atoms, as in an electride, count as an atom's unless the density has a maximum there.", "The values leave out spin–orbit coupling."], "values": {"mean_charges_e": {"W": 0.87, "Rh": -0.46, "Pt": -0.83}, "mean_basin_volumes_Å3": {"W": 13.7, "Rh": 14.7, "Pt": 17.0}}, "structure": {"cell": {"a": 9.324, "b": 4.787, "c": 7.121, "beta": 111.81}, "sites": [["W", "8f", 0.1058, 0.1597, 0.4655], ["Rh", "8f", 0.1957, 0.3271, 0.1497], ["Pt", "4e", 0, 0.6655, 0.25]], "relaxed_in": "r²SCAN", "starting_structure": "a calculated one from the Alexandria database"}, "ground_state": {"method": "r²SCAN", "program": "our DFT code", "energy_above_hull_meV_per_atom": 98, "magnetic_order": "none"}, "run_times": {"this_property": ["Our DFT code, r²SCAN single point with Bader charges (10 atoms, 756 k-points): 25 s on 16 vCPUs (Intel Xeon)."]}}